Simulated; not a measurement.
{"formula": "Ti4SiPN2", "space_group": "P-6m2", "property": "Bader charges", "method": {"name": "r²SCAN, with Bader's analysis of the density", "program": "our DFT code", "known_error": "In our tests on over 100 crystals, our DFT code's and VASP's mean charges of an element differed by 0.01 e in the median, and by about 0.3 e at most, in perchlorates, where our DFT code's match a calculation with all the electrons."}, "notes": ["Sites are numbered by element in the order of the structure's list, and are given only where an element's atoms differ by 0.05 e or more.", "A Bader charge is not an oxidation state: in a salt it's usually smaller, and in an alloy it also counts how the atoms share the space.", "Our own script averages the atoms' charges, and gives any maximum of the density on a bond between two like atoms of a non-metal or metalloid to those atoms.", "Electrons between the atoms, as in an electride, count as an atom's unless the density has a maximum there."], "values": {"mean_charges_e": {"Ti": 1.56, "Si": -1.15, "P": -1.35, "N": -1.87}, "charges_of_unlike_sites_e": {"Ti1": 1.59, "Ti2": 1.52}, "mean_basin_volumes_Å3": {"Ti": 8.9, "Si": 20.7, "P": 18.4, "N": 11.6}}, "structure": {"cell": {"a": 3.07, "c": 11.997}, "sites": [["Ti", "2g", 0, 0, 0.3558], ["Ti", "2h", "1/3", "2/3", 0.1651], ["Si", "1a", 0, 0, 0], ["P", "1d", "1/3", "2/3", 0.5], ["N", "2i", "2/3", "1/3", 0.2592]], "relaxed_in": "r²SCAN", "starting_structure": "a calculated one from the Open Quantum Materials Database"}, "ground_state": {"method": "r²SCAN", "program": "our DFT code", "energy_above_hull_meV_per_atom": 81, "magnetic_order": "none"}, "run_times": {"this_property": ["Our DFT code, r²SCAN single point with Bader charges (8 atoms, 1,280 k-points): 20 s on 4 vCPUs (AMD EPYC)."]}}